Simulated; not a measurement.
{"material": "amorphous Hf₅₀Al₂₄La₁₇Sr₉ oxynitride with 20% N", "family": "amorphous high-κ oxides", "design": {"base": "Hf", "second": "Al", "second_percent": 24, "third": "La", "third_percent": 17, "fourth": "Sr", "fourth_percent": 9, "nitrogen": 20}, "nominal_atomic_percent": {"Al": 9.41, "Hf": 19.61, "La": 6.67, "N": 12.16, "O": 48.63, "Sr": 3.53}, "method": "One cell of this glass, which learned potentials quenched from the melt and DFT then relaxed. One cell's values scatter about the glass's. Springs kept the hot anions from pairing. So fast a quench leaves more disorder than a real glass has, and the composition may really crystallise or unmix. VASP then calculated the cells in r²SCAN+rVV10 at one k-point, without spin. A cell counts as relaxed if no force is over 0.15 eV/Å. A learned potential proposes how the ions follow a strain or a field, and directions in which it slides are pinned. That can leave one cell's modulus a fifth too high. The moduli are Voigt's averages, an upper bound. Neighbours are counted within 1.32 times the cation's usual distance to its three nearest anions, and their means are over the cations. The mean bond length averages each kind of bond's median. The formation energy is from the elements' crystals and molecules, whose runs had their own cutoff and k-meshes, with no correction. The electrons' responses are plain r²SCAN's. The spectrum is of independent electrons on a finer mesh, with the empty bands raised by HSE06's shift. Tauc's line is fitted where α is 30,000 to 200,000 per cm, and no gap is given where it ends well below the cells' lowest transitions. The index is at 633 nm, from ε∞ in a finite field, with that spectrum's dispersion.", "check_against_measurements": {"summary": "Against measurements on dense films and bulk glasses of oxides and oxynitrides, this method's mean error, and its root-mean-square error in a change, were: density 1% low and 5% (45 cases); Young's modulus 18% low and 21% (29 cases); index 1% high and 3% (34 cases); dielectric constant κ 3% low and 37% (76 cases); Tauc gap 13% low and 23% (31 cases, and 1 with no value). Over amorphous materials of all sorts, they were 1% high and 2% for 50 bond lengths, and 1% high and 13% for 53 coordination numbers. No formation energy or thermal conductivity was compared.", "properties": {"density": {"bar": "met", "least_change_taken_as_resolved": "12%"}, "Young's modulus": {"bar": "missed, with an error in a change of 21% (23% among films), against a bar of 11% and 64% for predicting no change", "least_change_taken_as_resolved": "26%"}, "refractive index": {"bar": "missed, with an error in a change of 4.1% among films, against a bar of 3.5% and 19% for predicting no change", "least_change_taken_as_resolved": "7%"}, "dielectric constant κ": {"bar": "missed, with an error in a change of 37% (45% among films), against a bar of 15% and 90% for predicting no change", "least_change_taken_as_resolved": "57%"}, "Tauc gap": {"bar": "missed, with an error in a change of 23%, against a bar of 9% and 39% for predicting no change", "least_change_taken_as_resolved": "26%"}, "mean bond length": {"bar": "missed, with an error in a change of 2.7% among films, against a bar of 2% and 22% for predicting no change", "least_change_taken_as_resolved": "4%"}, "mean coordination number": {"bar": "missed, with an error in a change of 13% (15% among films), against a bar of 10% and 69% for predicting no change", "least_change_taken_as_resolved": "17%"}}}, "atoms_in_the_cell": {"Al": 9, "Hf": 20, "La": 7, "N": 12, "O": 49, "Sr": 3}, "density_g_per_cm3": 7.244, "youngs_modulus_gpa": 128.685, "mean_coordination": 5.769, "mean_bond_length_angstrom": 2.187, "formation_energy_ev_per_atom": -3.174, "static_dielectric_constant": 17.253, "refractive_index": 2.098, "tauc_gap_ev": 3.866, "bulk_modulus_gpa": 108.602, "shear_modulus_gpa": 49.399, "electronic_dielectric_constant": 4.227, "hse06_gap_between_levels_at_gamma_ev": 3.823, "failures": [], "structure_from_the_learned_potential": {"cubic_cell_side_angstrom": 11.16, "positions_angstrom": {"Al": [[1.259, 2.153, 10.942], [0.607, 0.12, 6.887], [2.751, 4.753, 1.188], [5.773, 4.053, 7.66], [7.041, 1.362, 1.367], [0.226, 2.924, 5.756], [10.82, 2.982, 8.312], [5.042, 5.357, 10.339], [9.859, 0.713, 1.077]], "Hf": [[2.704, 10.133, 3.957], [7.672, 10.033, 3.354], [4.055, 8.289, 9.55], [6.459, 6.822, 5.344], [3.512, 4.542, 4.721], [9.936, 8.917, 0.749], [11.047, 5.506, 10.466], [0.217, 6.173, 6.353], [9.357, 8.795, 6.54], [7.65, 1.405, 6.576], [4.939, 1.013, 3.169], [10.121, 0.148, 4.422], [2.672, 9.891, 0.918], [0.559, 8.451, 8.924], [9.672, 11.073, 8.916], [3.752, 1.706, 6.09], [2.971, 7.788, 6.243], [8.648, 4.733, 6.947], [9.264, 6.998, 3.989], [2.657, 10.993, 8.642]], "La": [[7.968, 7.16, 9.369], [6.633, 10.164, 10.707], [5.639, 9.918, 7.019], [2.6, 4.544, 8.167], [4.376, 1.904, 10.432], [8.114, 3.476, 10.384], [1.719, 2.168, 2.977]], "N": [[6.46, 10.895, 2.005], [10.072, 10.884, 6.382], [7.85, 0.37, 4.705], [3.095, 8.792, 2.508], [3.216, 9.038, 7.821], [10.784, 4.237, 6.9], [0.597, 10.582, 8.593], [2.382, 5.819, 6.157], [9.417, 10.757, 10.877], [4.037, 2.531, 4.197], [3.261, 0.413, 2.186], [9.265, 6.666, 6.331]], "O": [[6.748, 5.538, 10.435], [1.42, 5.681, 0.531], [11.018, 6.106, 4.359], [6.015, 8.51, 9.017], [2.534, 3.093, 0.609], [2.518, 4.756, 2.941], [1.887, 8.572, 4.872], [9.583, 8.95, 8.587], [5.671, 1.272, 6.633], [4.571, 10.857, 9.416], [0.945, 11.158, 3.952], [4.375, 3.784, 6.61], [4.853, 8.049, 5.713], [4.896, 3.942, 9.25], [0.687, 9.416, 1.187], [6.119, 2.483, 2.297], [7.765, 11.137, 8.053], [0.399, 1.855, 7.169], [9.241, 5.031, 8.912], [5.018, 5.797, 4.332], [3.95, 6.323, 9.32], [9.491, 9.017, 4.49], [6.604, 1.474, 10.826], [9.859, 7.497, 2.183], [0.336, 8.157, 6.917], [4.542, 8.962, 0.238], [0.196, 1.627, 1.051], [7.369, 8.498, 6.508], [7.043, 8.102, 3.738], [0.706, 3.421, 9.703], [7.846, 5.612, 4.247], [7.257, 3.184, 7.966], [8.468, 3.086, 5.777], [3.236, 1.833, 8.209], [2.24, 0.735, 10.503], [9.697, 4.664, 0.383], [2.339, 0.154, 6.454], [7.979, 8.377, 0.175], [9.584, 1.983, 9.009], [1.927, 3.082, 5.392], [4.396, 10.984, 4.809], [2.173, 8.929, 10.191], [10.621, 2.172, 4.335], [8.675, 1.971, 1.393], [4.321, 5.356, 0.753], [10.58, 7.532, 10.487], [0.865, 6.271, 8.651], [6.608, 5.544, 7.034], [9.48, 10.638, 2.426]], "Sr": [[5.137, 7.414, 2.14], [1.194, 7.208, 2.641], [8.253, 3.371, 3.418]]}}, "structure_relaxed_by_dft": {"cubic_cell_side_angstrom": 11.121, "positions_angstrom": {"Al": [[1.253, 2.119, 10.888], [0.588, 0.337, 6.997], [2.742, 4.737, 1.18], [5.764, 4.081, 7.61], [7.057, 1.314, 1.366], [0.233, 2.95, 5.768], [10.514, 3.226, 8.342], [5.044, 5.319, 10.254], [9.86, 0.658, 1.076]], "Hf": [[2.757, 10.053, 3.899], [7.688, 9.919, 3.346], [4.118, 8.227, 9.452], [6.233, 6.863, 5.308], [3.473, 4.547, 4.71], [9.847, 8.79, 0.758], [10.939, 5.379, 10.519], [0.15, 6.19, 6.464], [8.991, 9.133, 6.571], [7.687, 1.37, 6.503], [4.978, 1.021, 3.192], [10.205, 0.131, 4.383], [2.676, 9.83, 0.849], [0.524, 8.402, 8.985], [9.66, 11.057, 8.938], [3.744, 1.734, 6.086], [2.779, 7.817, 6.26], [8.452, 4.688, 6.493], [9.23, 7.078, 4.214], [2.668, 10.933, 8.639]], "La": [[8.013, 7.056, 9.193], [6.634, 10.066, 10.646], [5.536, 9.954, 6.906], [2.547, 4.438, 8.144], [4.373, 1.872, 10.444], [8.048, 3.447, 10.375], [1.755, 2.154, 2.959]], "N": [[6.479, 10.816, 2.013], [10.055, 11.053, 6.39], [7.719, 0.116, 4.837], [3.091, 8.72, 2.44], [3.414, 9.106, 7.742], [10.516, 4.264, 6.719], [0.584, 10.591, 8.633], [2.369, 5.795, 6.157], [9.346, 10.65, 10.87], [3.999, 2.52, 4.175], [3.317, 0.384, 2.19], [9.307, 6.928, 6.469]], "O": [[6.758, 5.507, 10.331], [1.406, 5.666, 0.558], [10.938, 6.096, 4.433], [6.067, 8.429, 8.957], [2.522, 3.078, 0.592], [2.479, 4.717, 2.931], [1.805, 8.535, 4.76], [9.616, 8.929, 8.517], [5.7, 1.305, 6.667], [4.58, 10.835, 9.464], [0.999, 11.074, 3.856], [4.383, 3.792, 6.563], [4.654, 8.09, 5.497], [4.963, 3.876, 9.21], [0.675, 9.306, 1.037], [6.179, 2.476, 2.293], [7.832, 10.824, 7.867], [0.384, 2.059, 7.308], [9.452, 4.746, 9.005], [4.998, 5.738, 4.196], [3.949, 6.259, 9.218], [9.518, 9.09, 4.585], [6.621, 1.44, 10.78], [9.764, 7.579, 2.347], [0.78, 8.096, 7.056], [4.537, 8.876, 0.199], [0.226, 1.569, 1.056], [7.144, 8.448, 6.382], [7.095, 7.942, 3.706], [0.614, 3.386, 9.73], [7.916, 5.528, 4.613], [7.329, 3.301, 7.731], [8.318, 2.981, 5.43], [3.239, 1.848, 8.241], [2.26, 0.688, 10.526], [9.582, 4.619, 0.607], [2.285, 0.237, 6.485], [7.939, 8.251, 0.127], [9.397, 1.958, 8.913], [1.953, 3.089, 5.473], [4.37, 10.996, 4.839], [2.222, 8.924, 10.049], [10.673, 2.155, 4.314], [8.683, 1.924, 1.348], [4.32, 5.312, 0.71], [10.45, 7.403, 10.465], [0.785, 6.135, 8.685], [6.524, 5.632, 7.017], [9.479, 10.622, 2.463]], "Sr": [[5.136, 7.358, 2.058], [1.153, 7.162, 2.672], [8.462, 3.596, 3.083]]}}, "run_times": ["melt and quench on the learned potential PET-MAD-S 1.6 (with VASP's single points, to correct its pressure), 6 runs (97 to 100 atoms): 7,253 to 10,261 s each on 4 vCPUs (AMD EPYC).", "r²SCAN+rVV10 relaxation in VASP, 6 runs (97 to 100 atoms): 566 to 2,957 s each on 16 vCPUs (AMD EPYC, Intel Xeon).", "r²SCAN response to a field in VASP, 4 runs (99 to 100 atoms): 1,991 to 3,968 s each on 16 vCPUs (AMD EPYC, Intel Xeon).", "r²SCAN+rVV10 force constants in VASP, 4 runs (99 to 100 atoms): 1,004 to 2,205 s each on 16 vCPUs (AMD EPYC).", "r²SCAN+rVV10 elastic constants in VASP, 6 runs (97 to 100 atoms): 1,535 to 2,533 s each on 16 vCPUs (AMD EPYC, Intel Xeon).", "HSE06 levels in VASP, 4 runs (99 to 100 atoms): 190 to 528 s each on 16 vCPUs (AMD EPYC, Intel Xeon).", "r²SCAN optical spectrum in VASP, 4 runs (99 to 100 atoms): 684 to 1,411 s each on 16 vCPUs (AMD EPYC, Intel Xeon)."]}